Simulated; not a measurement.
{"formula": "InSn2Br5", "space_group": "I4/mcm", "property": "Seebeck coefficient against doping and temperature", "of": {"carriers": "holes"}, "method": {"name": "Boltzmann equation at a constant relaxation time, on HSE06's bands with spin–orbit coupling, as our own script fitted them to its levels and r²SCAN's", "program": "The DFT code and BoltzTraP2 26.3.1", "known_error": "In our only tests with gaps over 1 eV in r²SCAN, on three oxides and TiCoSb, whose gaps reach 2.2 eV, it fell short of all 14 measured coefficients, typically by a third."}, "notes": ["BoltzTraP2 interpolated the bands from 275 k-points that symmetry leaves distinct, and misses further points near the edges by about 2 meV.", "Each mass is that of one parabolic band with as many holes and the same conductivity or Seebeck coefficient.", "The values without an axis are for grains of all orientations side by side.", "While one sign of carrier conducts, the coefficient depends on how the relaxation time changes with energy, and not on its length. The second set of values has scattering in proportion to the density of states, which in doped crystals missed measurements by more, nearly always falling short, and sometimes had the wrong sign.", "The highest power factor is sought among the dopings of 10¹⁷ to 10²¹ per cm³ that give the coefficient the carriers' own sign, and leave the Fermi level within 0.5 eV of the gap.", "Doping only moves the Fermi level in the static crystal's bands, which is crude at 10²¹ per cm³. Phonon drag and polarons are left out, and whether the crystal can be so doped or so heated isn't calculated.", "The remaining notes are on the crystal's structure and ground state.", "The gap of a halide in r²SCAN+rVV10 is typically 25 to 35% too narrow, by our tests."], "structure": {"cell": {"a": 8.277, "c": 14.22}, "sites": [["In", "4a", 0, 0, 0.25], ["Sn", "8h", 0.1742, 0.6742, 0], ["Br", "4c", 0, 0, 0], ["Br", "16l", 0.1605, 0.6605, 0.3602]], "relaxed_in": "r²SCAN+rVV10", "starting_structure": "a calculated one from the Materials Project"}, "values": {"net_doping_per_cm3": [1e+18, 1e+19, 1e+20, 1e+21], "seebeck_coefficient_microvolt_per_K": {"300 K": [657, 458, 260, 72], "600 K": [712, 514, 315, 118], "900 K": [746, 547, 349, 151]}, "seebeck_coefficient_with_scattering_by_density_of_states_microvolt_per_K": {"300 K": [636, 438, 242, 48], "600 K": [686, 487, 288, 84], "900 K": [717, 519, 320, 120]}, "seebeck_coefficient_by_axis_microvolt_per_K": {"a": {"300 K": [660, 461, 263, 74], "600 K": [714, 516, 317, 121], "900 K": [747, 549, 350, 153]}, "c": {"300 K": [650, 451, 254, 67], "600 K": [705, 506, 308, 111], "900 K": [740, 541, 343, 146]}}, "conductivity_over_relaxation_time_1e18_per_ohm_m_s": {"300 K": [0.027, 0.27, 2.7, 24], "600 K": [0.023, 0.23, 2.2, 19], "900 K": [0.017, 0.17, 1.7, 14]}, "conductivity_over_relaxation_time_by_axis_1e18_per_ohm_m_s": {"a": {"300 K": [0.03, 0.3, 3.0, 27], "600 K": [0.025, 0.25, 2.5, 22], "900 K": [0.02, 0.2, 1.9, 17]}, "c": {"300 K": [0.022, 0.22, 2.1, 18], "600 K": [0.017, 0.17, 1.7, 14], "900 K": [0.013, 0.12, 1.2, 10]}}, "fermi_level_below_the_valence_band_top_eV": {"300 K": [-0.14, -0.08, -0.01, 0.09], "600 K": [-0.33, -0.21, -0.09, 0.06], "900 K": [-0.54, -0.36, -0.18, 0.02]}, "conductivity_mass_in_electron_masses": {"300 K": [1.0, 1.0, 1.0, 1.2], "600 K": [1.2, 1.2, 1.3, 1.5], "900 K": [1.6, 1.6, 1.7, 2.0]}, "seebeck_mass_in_electron_masses": {"300 K": [3.5, 3.5, 3.4, 2.5], "600 K": [2.7, 2.7, 2.7, 2.2], "900 K": [2.3, 2.3, 2.3, 2.1]}, "highest_power_factor_over_relaxation_time_1e10_W_per_m_K2_s": {"300 K": 22, "600 K": 33, "900 K": 35}, "doping_at_that_power_factor_per_cm3": {"300 K": 3e+20, "600 K": 4e+20, "900 K": 6e+20}, "seebeck_coefficient_at_that_power_factor_microvolt_per_K": {"300 K": 175, "600 K": 186, "900 K": 190}, "gap_of_these_bands_eV": 2.75}, "ground_state": {"method": "r²SCAN+rVV10", "program": "dft", "energy_above_hull_meV_per_atom": 0, "magnetic_order": "none"}, "notes_on_the_results": {"notes": ["The bands are r²SCAN's, corrected by a fit to HSE06's own levels at 34 k-points. Near the edges the fit misses a point that is left out of it by about 1 meV, on average.", "The bands have a gap of 2.75 eV, against a gap of 2.32 eV in r²SCAN with spin–orbit coupling.", "Within 0.3 eV of their top, the valence bands have maxima at the zone-boundary point k = (0.5, 0.5, 0) (2 valleys), at Γ (one valley, 0.07 eV lower) and at a point near k = (0.23, 0.23, 0.73) (4 valleys, 0.17 eV lower). Here k is in the reciprocal axes of the conventional cell. Valleys with a barrier of under 15 meV between them count as one."]}, "run_times": {"this_property": ["r²SCAN single point, 2 runs (16 atoms): 11 s (3×3×3 k-mesh) and 11 s (75 k-points) on 4 vCPUs (AMD EPYC).", "r²SCAN single point with band energies (16 atoms, 3×3×3 k-mesh, bands at 38 k-points): 12 s on 16 vCPUs (AMD EPYC).", "r²SCAN single point with band energies, 2 runs (16 atoms, 3×3×3 k-mesh): 11 s (bands at 10 k-points) and 17 s (bands at 26 k-points) on 4 vCPUs (AMD EPYC).", "r²SCAN+SOC single point with band energies, 8 runs (16 atoms, 3×3×3 k-mesh): from 12 s (bands at 4 k-points) to 3.4 min (bands at 90 k-points) on 16 vCPUs (Intel Xeon), summing to 9.6 min.", "Gaussian-process model of a hybrid's correction to the bands, 3 runs: 2 s each on 4 vCPUs (AMD EPYC), summing to 6 s.", "HSE06+SOC single point with band energies, 2 runs (16 atoms, 2×2×2 k-mesh, light settings): 2.3 min (bands at 18 k-points) and 2.4 min (bands at 12 k-points) on 32 vCPUs (Intel Xeon).", "BoltzTraP2, band interpolation and Boltzmann transport (16 atoms, 13 bands, 275 irreducible k-points): 3 s on 4 vCPUs (AMD EPYC).", "BoltzTraP2, band interpolation and search for valleys (16 atoms, 13 bands, 275 irreducible k-points): 2 s on 4 vCPUs (AMD EPYC).", "Together these used 5.2 vCPU-hours."]}}